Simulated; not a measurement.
{"formula": "LaGaTe2", "space_group": "P2_1/m", "property": "point defect", "of": {"defect": "I on Te's site", "site": ["Te", "2e", 0.7043, 0.25, 0.4207]}, "method": {"name": "HSE06 supercell at one k-point, with the atoms held where r²SCAN+rVV10 left them after a search in PBEsol, and corrected for its size", "program": "VASP 6.6.1, with our DFT code for the band gap and the permittivities, and pydefect 0.10.1 for the correction"}, "notes": ["Charges from +1 to −1 were calculated, in a supercell of 48 atoms whose images lie 11.0 Å apart. There, at one mean-value k-point, away from Γ, VASP relaxed eleven defect structures with PBEsol, and then, with r²SCAN+rVV10, the best at each charge that the defect held. A relaxation stops, often at its first step in the second functional, once it is predicted to gain under 4 meV more in the first or 8 meV in the second, and that gain is counted. One that runs out of steps may have up to 50 meV left. The size correction (after Kumagai and Oba) uses a static permittivity of 20 to 39 by axis. Of two sites it is on the one that is lowest at a charge of +1, by 0.20 eV in PBEsol. Its other charges were started only there, and on another site its levels may differ.", "Only the nearest neighbours are listed, so longer bonds may be left out.", "A shallow level's depth isn't the hybrid's own, since the model takes its mass and permittivity from the study in r²SCAN.", "The remaining notes are on the crystal's structure and ground state.", "The gap in r²SCAN+rVV10 is typically 20 to 30% too narrow, by our tests."], "caution": "Some of these results are doubtful; see the notes after them.", "values": {"host_band_gap_eV": 1.52, "stable_charges": [1, 0], "transition_levels": [{"charges": "+1/0", "above_valence_band_eV": 1.52, "below_conduction_band_eV": 0.0, "kind": "shallow donor"}]}, "structure": {"cell": {"a": 6.293, "b": 4.503, "c": 8.839, "beta": 110.32}, "sites": [["La", "2e", 0.1359, 0.25, 0.2919], ["Ga", "2e", 0.2663, 0.25, 0.8125], ["Te", "2e", 0.7043, 0.25, 0.4207], ["Te", "2e", 0.7241, 0.25, 0.9306]], "relaxed_in": "r²SCAN+rVV10", "starting_structure": "a calculated one from the Alexandria database"}, "ground_state": {"method": "r²SCAN+rVV10", "program": "our DFT code", "energy_above_hull_meV_per_atom": 23, "magnetic_order": "none"}, "notes_on_the_results": {"notes": ["VASP then ran HSE06 on two of the defect's structures and on the perfect cell, with the atoms held. Those are the states that were stable in r²SCAN or might become so, and the hybrid hasn't tested any other charge. The valence-band top is the perfect cell's highest level, moved by r²SCAN's step from its k-point to the true top, and the gap of 1.5 eV is HSE06's by our DFT code. These values leave out spin–orbit coupling, which narrows the ground state's gap by 0.06 eV.", "As the Fermi level rises through the gap, the defect's charge goes from +1 to 0. (+1/0) is shallow: no deeper state of its electron was found, and a hydrogen-like model with a calculated band mass of 0.32 free-electron masses binds it by under 0.01 eV. No negative state was found to be stable in the gap.", "Counting from the valence-band top, the study from r²SCAN+rVV10's energies, in the same gap, has (+1/0) shallow, under 0.01 eV from the conduction-band bottom by a hydrogen-like model.", "At a charge of +1, it has 4 La at 3.30 to 3.42 Å, 3 Ga at 3.30 to 3.95 Å and 1 Te at 4.03 Å, where Te had 3 Ga at 3.10 to 4.00 Å, 4 La at 3.28 to 3.36 Å and 1 Te at 4.02 Å.", "In HSE06 some of the charge is in a band at a charge of 0, so that state is left out.", "Much of the conduction-band bottom lies on La, whose 4f levels r²SCAN+rVV10 misplaces, so the defect's levels are less sure than usual. At a charge of −1 the extra electrons spread widely from each of the search's usual starting structures that settled in PBEsol, whose conduction band lies too low. So four distorted starting structures were relaxed again at a k-point where that band lies 0.23 eV higher. None gave a settled structure with those electrons localised in the gap. A DX centre isn't ruled out.", "These further numbers aren't settled. A state at a charge of 0 isn't counted, since some of the charge is in a band. If it is counted, then by HSE06's own states, at +1 and 0, (+1/0) lies 0.15 eV inside the conduction band. The energy of so spread an electron depends on the cell. At its one k-point, the perfect crystal's lowest empty level lies 0.34 eV above the conduction-band bottom, and the electron gains up to 0.09 eV by exchange with itself."], "on_the_method": {"known_error": "Twenty donors' levels were 0.13 eV from measured ones on average, but the eight deeper than 0.1 eV were 0.3 off and the worst 1.2."}}, "run_times": {"this_property": ["Our DFT code, r²SCAN single point, 2 runs (8 atoms): 6 s (36 k-points) and 18 s (160 k-points) on 4 vCPUs (Intel Xeon).", "Our DFT code, r²SCAN single point with band energies, 4 runs (8 atoms, 36 k-points): from 8 s (bands at 20 k-points) to 18 s (bands at 110 k-points) on 4 vCPUs, summing to 52 s.", "Our DFT code, r²SCAN single point with band energies (8 atoms, 36 k-points, bands at 46 k-points): 5 s on 16 vCPUs (AMD EPYC).", "Our DFT code, HSE06 single point with band energies (8 atoms, 72 k-points, bands at 6 k-points): 4.0 min on 16 vCPUs (Intel Xeon).", "Our DFT code, r²SCAN single point with band energies (8 atoms, 96 k-points, bands at 4 k-points): 7 s on 4 vCPUs (AMD EPYC 9R45).", "Our DFT code, r²SCAN DFPT Γ-point phonons, permittivity and Born charges with their ground state (8 atoms, 96 k-points, 288-point k-mesh for the density and further k-points of its own for the field's response): 99 s on 16 vCPUs (AMD EPYC).", "pydefect, finite-size charge corrections, 11 runs: 2 to 4 s each on 4 vCPUs, summing to 30 s.", "Its runs, timed or not, include those on the perfect crystal, and the semilocal search for the defect's structures."]}}